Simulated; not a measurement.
{"series": "on amorphous SiO₂ with 4.1 OH per nm²: SiHCl₃ loses one Cl after another, the first as it arrives from the gas", "what_changes": "the number of ligands already lost", "about": "These values are gathered from the members' own records, and the series may have further members that aren't given here. A pair of members is compared in the methods that have both. The methods disagree on it if two put it in opposite orders, each by more than any stated margin, and it's otherwise too close to tell if one is within that margin. Signs are counted likewise. A percentage is null where the mean size is within the margin. Agreement between methods doesn't show that they're right.", "quantities": [{"quantity": "the barrier from the lowest earlier minimum on the surface to the saddle, in eV", "methods_and_checks": ["Plane-wave PAW DFT on slabs in the DFT code, with no zero-point terms. A learned potential proposed the structures, r²SCAN+rVV10 converged them, and any other method is a single point on those. This sort of step missed our check against measurements. Against 4 measured apparent activation energies, of silanes with silica's OH and of water with Al–CH₃, with zero-point terms added, r²SCAN+rVV10 was off by 0.27 eV on average (31% of their mean size), and too low in 2. On the same structures the error was 0.26 eV (30%) in HSE06-D3(BJ), 0.28 eV (33%) in rev-vdW-DF2, 0.48 eV (56%) in RPBE. Of 5 differences over 0.3 eV between those cases, r²SCAN+rVV10 had the right sign in 3, and was off by 0.45 eV (55%) on average. One reference was measured in supercritical CO₂, and one is our slope through two measured rates. No barrier of a metal precursor, or on a nitride, was checked. As a rough test of energies, one molecule's ligand exchanges in r²SCAN+rVV10 released this share of a whole cycle's measured heat, which includes the film's condensation: 72% for Al₂O₃. RPBE has no dispersion term, so can put a state that dispersion binds, as it does a large adsorbed molecule, far too high. The methods' agreement is therefore also counted without it. A value “on a cluster” is a hybrid's on the slab, corrected to the named method on a cluster that is cut from it, and so isn't independent of that hybrid's."], "members": [{"member": "0", "note": "It lies at whichever site of one amorphous patch its own search chose, so a difference from another member can be that of their sites.", "r²SCAN+rVV10": 0.76, "CCSD(T) on a cluster": 0.92, "HSE06-D3(BJ)": 0.92, "rev-vdW-DF2": 0.8, "RPBE": 0.83, "ωB97M-V": 0.85}, {"member": "1", "note": "Its first exchange was kept to paired silanols, and so may be at another site than that exchange's own record has. It lies at whichever site of one amorphous patch its own search chose, so a difference from another member can be that of their sites.", "r²SCAN+rVV10": 1.07, "CCSD(T) on a cluster": 1.22, "HSE06-D3(BJ)": 1.13, "rev-vdW-DF2": 1.03, "RPBE": 1.18, "ωB97M-V": 1.16}, {"member": "2", "note": "Its own record lists a doubt. Its step draws two distant sites together, and its energies may be far lower at a closer pair. Its first exchange was kept to paired silanols, and so may be at another site than that exchange's own record has. It lies at whichever site of one amorphous patch its own search chose, so a difference from another member can be that of their sites.", "r²SCAN+rVV10": 2.16, "CCSD(T) on a cluster": 2.31, "HSE06-D3(BJ)": 2.24, "rev-vdW-DF2": 2.02, "RPBE": 2.36, "ωB97M-V": 2.27}], "agreement": {"margin": 0.03, "all methods but CCSD(T) on a cluster and RPBE": {"on_each_member's_sign": {"agree": 3, "disagree": 0}, "on_each_pair's_order": {"agree": 3, "disagree": 0}}, "all methods": {"on_each_member's_sign": {"agree": 3, "disagree": 0}, "on_each_pair's_order": {"agree": 3, "disagree": 0}}, "HSE06-D3(BJ) against r²SCAN+rVV10": {"on_each_member's_sign": {"agree": 3, "disagree": 0}, "on_each_pair's_order": {"agree": 3, "disagree": 0}, "mean_difference": 0.1, "mean_absolute_difference_as_percent_of_the_mean_size": 7.5, "mean_absolute_difference_in_changes_between_members_as_percent_of_their_mean_size": 7.1}, "rev-vdW-DF2 against r²SCAN+rVV10": {"on_each_member's_sign": {"agree": 3, "disagree": 0}, "on_each_pair's_order": {"agree": 3, "disagree": 0}, "mean_difference": -0.0467, "mean_absolute_difference_as_percent_of_the_mean_size": 5.5, "mean_absolute_difference_in_changes_between_members_as_percent_of_their_mean_size": 12.9}, "ωB97M-V against r²SCAN+rVV10": {"on_each_member's_sign": {"agree": 3, "disagree": 0}, "on_each_pair's_order": {"agree": 3, "disagree": 0}, "mean_difference": 0.0967, "mean_absolute_difference_as_percent_of_the_mean_size": 7.3, "mean_absolute_difference_in_changes_between_members_as_percent_of_their_mean_size": 1.4}, "CCSD(T) on a cluster against r²SCAN+rVV10": {"on_each_member's_sign": {"agree": 3, "disagree": 0}, "on_each_pair's_order": {"agree": 3, "disagree": 0}, "mean_difference": 0.153, "mean_absolute_difference_as_percent_of_the_mean_size": 11.5, "mean_absolute_difference_in_changes_between_members_as_percent_of_their_mean_size": 0.7}, "RPBE against r²SCAN+rVV10": {"on_each_member's_sign": {"agree": 3, "disagree": 0}, "on_each_pair's_order": {"agree": 3, "disagree": 0}, "mean_difference": 0.127, "mean_absolute_difference_as_percent_of_the_mean_size": 9.5, "mean_absolute_difference_in_changes_between_members_as_percent_of_their_mean_size": 9.3}}}, {"quantity": "the largest rise on the whole way from the reactants to the products, any desorption included, in eV", "methods_and_checks": ["Plane-wave PAW DFT on slabs in the DFT code, with no zero-point terms. A learned potential proposed the structures, r²SCAN+rVV10 converged them, and any other method is a single point on those. This sort of step missed our check against measurements. Against 4 measured apparent activation energies, of silanes with silica's OH and of water with Al–CH₃, with zero-point terms added, r²SCAN+rVV10 was off by 0.27 eV on average (31% of their mean size), and too low in 2. On the same structures the error was 0.26 eV (30%) in HSE06-D3(BJ), 0.28 eV (33%) in rev-vdW-DF2, 0.48 eV (56%) in RPBE. Of 5 differences over 0.3 eV between those cases, r²SCAN+rVV10 had the right sign in 3, and was off by 0.45 eV (55%) on average. One reference was measured in supercritical CO₂, and one is our slope through two measured rates. No barrier of a metal precursor, or on a nitride, was checked. As a rough test of energies, one molecule's ligand exchanges in r²SCAN+rVV10 released this share of a whole cycle's measured heat, which includes the film's condensation: 72% for Al₂O₃. RPBE has no dispersion term, so can put a state that dispersion binds, as it does a large adsorbed molecule, far too high. The methods' agreement is therefore also counted without it. A value “on a cluster” is a hybrid's on the slab, corrected to the named method on a cluster that is cut from it, and so isn't independent of that hybrid's."], "members": [{"member": "0", "note": "It lies at whichever site of one amorphous patch its own search chose, so a difference from another member can be that of their sites.", "r²SCAN+rVV10": 0.76, "CCSD(T) on a cluster": 0.92, "HSE06-D3(BJ)": 0.92, "rev-vdW-DF2": 0.8, "RPBE": 1.15, "ωB97M-V": 0.85}, {"member": "1", "note": "Its first exchange was kept to paired silanols, and so may be at another site than that exchange's own record has. It lies at whichever site of one amorphous patch its own search chose, so a difference from another member can be that of their sites.", "r²SCAN+rVV10": 1.07, "CCSD(T) on a cluster": 1.22, "HSE06-D3(BJ)": 1.13, "rev-vdW-DF2": 1.03, "RPBE": 1.18, "ωB97M-V": 1.16}, {"member": "2", "note": "Its own record lists a doubt. Its step draws two distant sites together, and its energies may be far lower at a closer pair. Its first exchange was kept to paired silanols, and so may be at another site than that exchange's own record has. It lies at whichever site of one amorphous patch its own search chose, so a difference from another member can be that of their sites.", "r²SCAN+rVV10": 2.16, "CCSD(T) on a cluster": 2.31, "HSE06-D3(BJ)": 2.24, "rev-vdW-DF2": 2.02, "RPBE": 2.36, "ωB97M-V": 2.27}], "agreement": {"margin": 0.03, "all methods but CCSD(T) on a cluster and RPBE": {"on_each_member's_sign": {"agree": 3, "disagree": 0}, "on_each_pair's_order": {"agree": 3, "disagree": 0}}, "all methods": {"on_each_member's_sign": {"agree": 3, "disagree": 0}, "on_each_pair's_order": {"agree": 2, "disagree": 0, "too_close_to_tell": 1}}, "HSE06-D3(BJ) against r²SCAN+rVV10": {"on_each_member's_sign": {"agree": 3, "disagree": 0}, "on_each_pair's_order": {"agree": 3, "disagree": 0}, "mean_difference": 0.1, "mean_absolute_difference_as_percent_of_the_mean_size": 7.5, "mean_absolute_difference_in_changes_between_members_as_percent_of_their_mean_size": 7.1}, "rev-vdW-DF2 against r²SCAN+rVV10": {"on_each_member's_sign": {"agree": 3, "disagree": 0}, "on_each_pair's_order": {"agree": 3, "disagree": 0}, "mean_difference": -0.0467, "mean_absolute_difference_as_percent_of_the_mean_size": 5.5, "mean_absolute_difference_in_changes_between_members_as_percent_of_their_mean_size": 12.9}, "ωB97M-V against r²SCAN+rVV10": {"on_each_member's_sign": {"agree": 3, "disagree": 0}, "on_each_pair's_order": {"agree": 3, "disagree": 0}, "mean_difference": 0.0967, "mean_absolute_difference_as_percent_of_the_mean_size": 7.3, "mean_absolute_difference_in_changes_between_members_as_percent_of_their_mean_size": 1.4}, "CCSD(T) on a cluster against r²SCAN+rVV10": {"on_each_member's_sign": {"agree": 3, "disagree": 0}, "on_each_pair's_order": {"agree": 3, "disagree": 0}, "mean_difference": 0.153, "mean_absolute_difference_as_percent_of_the_mean_size": 11.5, "mean_absolute_difference_in_changes_between_members_as_percent_of_their_mean_size": 0.7}, "RPBE against r²SCAN+rVV10": {"on_each_member's_sign": {"agree": 3, "disagree": 0}, "on_each_pair's_order": {"agree": 2, "disagree": 0, "too_close_to_tell": 1}, "mean_difference": 0.233, "mean_absolute_difference_as_percent_of_the_mean_size": 17.5, "mean_absolute_difference_in_changes_between_members_as_percent_of_their_mean_size": 20.0}}}, {"quantity": "the reaction energy, in eV", "methods_and_checks": ["Plane-wave PAW DFT on slabs in the DFT code, with no zero-point terms. A learned potential proposed the structures, r²SCAN+rVV10 converged them, and any other method is a single point on those. This sort of step missed our check against measurements. Against 4 measured apparent activation energies, of silanes with silica's OH and of water with Al–CH₃, with zero-point terms added, r²SCAN+rVV10 was off by 0.27 eV on average (31% of their mean size), and too low in 2. On the same structures the error was 0.26 eV (30%) in HSE06-D3(BJ), 0.28 eV (33%) in rev-vdW-DF2, 0.48 eV (56%) in RPBE. Of 5 differences over 0.3 eV between those cases, r²SCAN+rVV10 had the right sign in 3, and was off by 0.45 eV (55%) on average. One reference was measured in supercritical CO₂, and one is our slope through two measured rates. No barrier of a metal precursor, or on a nitride, was checked. As a rough test of energies, one molecule's ligand exchanges in r²SCAN+rVV10 released this share of a whole cycle's measured heat, which includes the film's condensation: 72% for Al₂O₃. RPBE has no dispersion term, so can put a state that dispersion binds, as it does a large adsorbed molecule, far too high. The methods' agreement is therefore also counted without it. A value “on a cluster” is a hybrid's on the slab, corrected to the named method on a cluster that is cut from it, and so isn't independent of that hybrid's."], "members": [{"member": "0", "note": "It lies at whichever site of one amorphous patch its own search chose, so a difference from another member can be that of their sites.", "r²SCAN+rVV10": -0.56, "HSE06-D3(BJ)": -0.62, "rev-vdW-DF2": -0.51, "RPBE": -0.04, "ωB97M-V": -0.6}, {"member": "1", "note": "Its first exchange was kept to paired silanols, and so may be at another site than that exchange's own record has. It lies at whichever site of one amorphous patch its own search chose, so a difference from another member can be that of their sites.", "r²SCAN+rVV10": 0.32, "CCSD(T) on a cluster": 0.21, "HSE06-D3(BJ)": 0.38, "rev-vdW-DF2": 0.32, "RPBE": 0.14, "ωB97M-V": 0.26}, {"member": "2", "note": "Its own record lists a doubt. Its step draws two distant sites together, and its energies may be far lower at a closer pair. Its first exchange was kept to paired silanols, and so may be at another site than that exchange's own record has. It lies at whichever site of one amorphous patch its own search chose, so a difference from another member can be that of their sites.", "r²SCAN+rVV10": 1.16, "HSE06-D3(BJ)": 1.25, "rev-vdW-DF2": 1.06, "RPBE": 1.0, "ωB97M-V": 1.1}], "agreement": {"margin": 0.03, "all methods but RPBE and CCSD(T) on a cluster": {"on_each_member's_sign": {"agree": 3, "disagree": 0}, "on_each_pair's_order": {"agree": 3, "disagree": 0}}, "all methods": {"on_each_member's_sign": {"agree": 3, "disagree": 0}, "on_each_pair's_order": {"agree": 3, "disagree": 0}}, "HSE06-D3(BJ) against r²SCAN+rVV10": {"on_each_member's_sign": {"agree": 3, "disagree": 0}, "on_each_pair's_order": {"agree": 3, "disagree": 0}, "mean_difference": 0.03, "mean_absolute_difference_as_percent_of_the_mean_size": 10.3, "mean_absolute_difference_in_changes_between_members_as_percent_of_their_mean_size": 8.7}, "rev-vdW-DF2 against r²SCAN+rVV10": {"on_each_member's_sign": {"agree": 3, "disagree": 0}, "on_each_pair's_order": {"agree": 3, "disagree": 0}, "mean_difference": -0.0167, "mean_absolute_difference_as_percent_of_the_mean_size": 7.4, "mean_absolute_difference_in_changes_between_members_as_percent_of_their_mean_size": 8.7}, "ωB97M-V against r²SCAN+rVV10": {"on_each_member's_sign": {"agree": 3, "disagree": 0}, "on_each_pair's_order": {"agree": 3, "disagree": 0}, "mean_difference": -0.0533, "mean_absolute_difference_as_percent_of_the_mean_size": 7.8, "mean_absolute_difference_in_changes_between_members_as_percent_of_their_mean_size": 1.2}, "RPBE against r²SCAN+rVV10": {"on_each_member's_sign": {"agree": 3, "disagree": 0}, "on_each_pair's_order": {"agree": 3, "disagree": 0}, "mean_difference": 0.06, "mean_absolute_difference_as_percent_of_the_mean_size": 42.2, "mean_absolute_difference_in_changes_between_members_as_percent_of_their_mean_size": 40.7}}}]}